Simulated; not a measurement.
{"step": "CH3NCNCH2* → CH3NCN* + CH2*", "face": "CoSi₂(111)", "about": "Part of a network of reactions for the thermal atomic layer deposition of CoSi2 on itself. The slab was cut from the crystal at rev-vdW-DF2's lattice (a = 5.349 Å), and is 10.7 Å thick, with its lowest 50% of atoms held and Si outermost. In rev-vdW-DF2 it had the lowest surface energy of 18 endings of 9 low-index faces that aren't polar, each in its smallest cell, at chemical potentials midway between those of the film's equilibria with its two neighbouring solids. In rev-vdW-DF2's tests of this slab with Cl, CO and an adatom, a finer k-mesh than the energies' moved an energy of adsorption by up to 0.02 eV (1.6%), a wider cell (where the site was the same) by 0.01 eV (1.2%), and more held layers by 0.09 eV (7.5%), where the percentages are of those energies' mean size.", "method": "Plane-wave PAW DFT in our DFT code. rev-vdW-DF2 made the structures and vibrations, from starts that learned potentials proposed, and r²SCAN+rVV10, optB88-vdW and RPBE are single points on those structures. optB88-vdW is close kin to rev-vdW-DF2, so their agreement shows little, and RPBE has no dispersion, so it binds large fragments too weakly. A star marks what is adsorbed. Each fragment is alone in its cell on a clean face, where a film that grows is crowded and rough. Energies are electronic, with no zero-point energy unless they say so. The slab is Co36Si72, with its lowest 54 atoms held, in a cell of 1.12 nm² by 27.5 Å, with a dipole correction. Its k-mesh is 2×2 shifted for structures and 3×3 shifted for energies, which are extrapolated from a Gaussian smearing of 0.2 eV. Each energy had a search for lower electronic states. rev-vdW-DF2's also tested for a magnet, and the other methods have spin only where it found one. Wavenumbers are with the slab held still, so by the reduced mass the stretch of a bond to one of its atoms is too low, by up to about half where that atom is much the lighter. Reactants and products are each at their lowest found, and apart, from runs that aren't among those timed here. Atoms count as bonded within 1.22 times the sum of their covalent radii plus 0.1 Å, and hollows of different stacking aren't told apart.", "search": "The learned potential PET-MAD began 18 scans and 40 guesses with the bonds half made, and refined the lowest, which it also tried at 24 other places. Another learned potential climbed from 32 copies of the lowest tops. DFT tried 2 of the lowest paths, and a lower one may exist. Moves between sites and conformers are taken to be faster than the step. One calculator jumped between all these structures, which is the likely cause of any warning on its trajectory's energy.", "known_errors": ["Against 15 barriers of small molecules on Ru, Rh, Ir and NiAl, derived from measurements (three are those of functionals that match molecular beams, one of them RPBE), the mean absolute error was 0.41 eV (46% of the mean size) in rev-vdW-DF2, 0.50 (55%) in r²SCAN+rVV10, 0.35 (39%) in optB88-vdW and 0.16 (18%) in RPBE. On average rev-vdW-DF2 put the 7 from the gas 0.56 eV (77%) too low, the 5 splittings on the surface 0.29 eV (31%) too low and the 3 recombinations 0.28 eV (22%) too high. In rev-vdW-DF2, 29 differences between them of over 0.2 eV (0.87 on average) were 58% off, and 86% had the right sign. So rev-vdW-DF2 missed our pass mark (0.2 eV and 25%, with differences under 50% off and 85% right in sign). RPBE met it. Trends between faces are barely tested. No measured case had a halogen, a precursor or a large ligand, or was on Mo or a silicide.", "A random 162 steps were searched again on PET-MAD alone, about three times as hard and from another seed. In rev-vdW-DF2 its top was over 0.1 eV lower (about 14% of a typical barrier) in 24, and that much higher in 11. Only 10 of the lower ones were converged saddles that lead to the products, and those were at most 0.5 eV lower.", "As a test of the program alone, VASP made r²SCAN+rVV10 single points on the same structures for 1099 steps of smaller fragments without spin. Its barriers differed from our DFT code's by a mean 0.004 eV (0.6% of their mean size), and by at most 0.03."], "outcome": "The top is a saddle that was converged on DFT's forces, with a negative curvature along its mode. DFT relaxations from its two sides gave the structures before and after it. Those could stop at 0.05 eV/Å, so either may be a shelf and no true minimum.", "top_above_the_reactants_eV": {"rev-vdW-DF2": 0.98, "r²SCAN+rVV10": 0.96, "optB88-vdW": 1.03, "RPBE": 1.05, "range": "0.09 eV, 9% of their mean size (0.07 eV without RPBE)"}, "reaction_energy_eV": {"rev-vdW-DF2": -0.14, "r²SCAN+rVV10": -0.33, "optB88-vdW": -0.11, "RPBE": -0.14, "range": "0.22 eV, 122% of their mean size (0.22 eV without RPBE)", "signs": "agree"}, "rates": {"about": "By transition-state theory, at kT/h over the highest in free energy of the top and the two sides, with no tunnelling, diffusion or count of equivalent paths. Where two fragments meet, a constant is per site, and is to be multiplied by both coverages. The adsorbate's atoms vibrate harmonically on a rigid slab, with imaginary modes and those under 50 cm⁻¹ raised to that, which understates the entropy of what is loosely bound.", "°C": [200, 300, 400], "forward": {"rev-vdW-DF2_zero_point_change_to_the_top_eV": -0.09, "rev-vdW-DF2_prefactor_over_the_top_at_300_°C_per_s": "7.2e+12", "log10_rate_constant_per_s": {"rev-vdW-DF2": [3.3, 5.1, 6.3], "r²SCAN+rVV10": [3.6, 5.3, 6.4], "optB88-vdW": [2.8, 4.6, 5.9], "RPBE": [2.5, 4.4, 5.7], "range": [1.1, 0.9, 0.7], "range_without_RPBE": [0.8, 0.7, 0.5]}}, "backward": {"rev-vdW-DF2_zero_point_change_to_the_top_eV": -0.02, "rev-vdW-DF2_prefactor_over_the_top_at_300_°C_per_s": "3.0e+12", "log10_rate_constant_per_s": {"rev-vdW-DF2": [0.8, 2.8, 4.3], "r²SCAN+rVV10": [-0.9, 1.4, 3.1], "optB88-vdW": [0.6, 2.7, 4.1], "RPBE": [0.0, 2.2, 3.7], "range": [1.7, 1.4, 1.2], "range_without_RPBE": [1.7, 1.4, 1.2]}}}, "in_rev-vdW-DF2": {"apart": {"CH3NCNCH2*": "C to 1 Si; C to 1 Co and 1 Si; N to 1 Si", "CH2*": "C to 1 Co and 1 Si", "CH3NCN*": "N to 1 Si; C to 1 Co and 1 Si; N to 1 Co and 1 Si"}, "along_the_path": {"before": {"eV_against_the_top_on_the_structures_mesh": -0.71, "parting_C1–N4_Å": 1.48, "bonded": "C to 1 Co and 1 Si; N to 1 Si (×2); C to 1 Co and 2 Si"}, "top": {"eV_against_the_top_on_the_structures_mesh": 0.0, "parting_C1–N4_Å": 2.13, "bonded": "C to 1 Co and 1 Si; N to 1 Si (×2); C to 1 Co and 2 Si"}, "after": {"eV_against_the_top_on_the_structures_mesh": -1.11, "parting_C1–N4_Å": 3.55, "bonded": "C to 1 Co and 1 Si (×2); N to 1 Co and 1 Si; N to 1 Si"}}, "at_the_top": {"bonds_to_the_slab_Å": {"C1–Co(s)": [1.93], "C1–Si(s)": [2.2], "N4–Si(s)": [1.78], "C5–Co(s)": [1.93], "C5–Si(s)": [2.29, 2.35], "N6–Si(s)": [1.82]}, "own_bonds_Å": {"N4–C5": 1.34, "C5–N6": 1.35, "N6–C7": 1.46}, "bader_charge_e": -1.86, "bader_charges_e": {"C1": -0.38, "N4": -1.32, "C5": 0.73, "N6": -1.41, "C7": 0.33}, "work_function_eV": {"clean": 5.15, "with_it": 4.66}, "d_band_centre_of_the_bonded_atoms_when_clean_eV": -1.26, "largest_move_of_a_slab_atom_Å": 0.22, "wavenumbers_cm-1": "292i 85 93 148 169 199 245 253 388 486 554 574 678 756 801 898 931 1080 1128 1141 1335 1355 1409 1426 1448 2918 2951 2998 3039 3051", "structure_Å": "C1 0.00 0.00 1.40; H2 -0.01 0.84 2.10; H3 0.22 -0.94 1.93; N4 -2.07 -0.35 1.71; C5 -2.85 0.62 1.21; N6 -3.11 1.84 1.71; C7 -2.57 2.33 2.98; H8 -2.43 1.49 3.66; H9 -3.28 3.05 3.41; H10 -1.60 2.84 2.82; Co(s) 0.37 0.34 -0.47; Si(s) -1.54 -0.89 0.10; Co(s) -3.37 0.36 -0.64; Si(s) -3.39 2.62 0.09"}}, "run_times": ["a search for a fragment's poses with the learned potential PET-MAD (118 atoms): 1,231 s on 16 vCPUs (AMD EPYC).", "a search for a step's saddles with the learned potential PET-MAD (118 atoms): 2,148 s on 16 vCPUs (AMD EPYC).", "rev-vdW-DF2 search for a saddle and its ends in our DFT code, with the learned potential PET-MAD choosing the steps (118 atoms): 1,139 s on 16 vCPUs (AMD EPYC).", "rev-vdW-DF2 relaxation of a slab in our DFT code (108 atoms): 32 s on 16 vCPUs (AMD EPYC).", "rev-vdW-DF2 single point on a slab in our DFT code, with a search for lower electronic states, 3 runs (108 to 118 atoms): 19 to 373 s each on 16 vCPUs (AMD EPYC).", "r²SCAN+rVV10 single point on a slab in our DFT code, with a search for lower electronic states, 2 runs (108 to 118 atoms): 115 to 219 s each on 16 vCPUs (AMD EPYC).", "optB88-vdW single point on a slab in our DFT code, with a search for lower electronic states, 2 runs (108 to 118 atoms): 45 to 107 s each on 16 vCPUs (AMD EPYC, Intel Xeon).", "RPBE single point on a slab in our DFT code, with a search for lower electronic states, 2 runs (108 to 118 atoms): 34 to 84 s each on 16 vCPUs (AMD EPYC).", "searches for saddles and their ends with a learned potential, and not DFT (118 atoms): 25 s on one shared H100.", "rev-vdW-DF2 force constants of an adsorbate by finite differences in our DFT code, 2 runs (118 atoms): 564 to 764 s each on 16 vCPUs (AMD EPYC)."]}